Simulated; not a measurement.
{"formula": "La2NiPt", "space_group": "P2_1/m", "property": "orbital make-up of the electronic states", "method": {"name": "r²SCAN, with Löwdin's projections of the states", "program": "our DFT code", "known_error": "In our tests on 61 crystals, our DFT code and VASP agreed within 0.05 eV on a centre and 1 point on a share nine times in ten, but another choice of orbitals often changes a share by 10 to 60% of itself, and typically moves a centre by 0.1 eV, or by 0.3 for an early metal's d and 0.7 for a metal's p."}, "notes": ["Our DFT code projects the states on free atoms' orbitals, made orthogonal by Löwdin's method, and our own script averages over energy, so counts and shares are approximate.", "A shell's centre is the mean energy of the middle 80% of its filled states, over all its element's atoms, and its marks are the means around their 10% and 90% points. Its count includes its share of the bonds, so a formally empty shell has one too.", "Energies are from the Fermi level, and states are counted down to −12 eV, or −17 for La 5d. A shell may have gaps between its marks, so its centre is a mean and needn't be a level. Weight in a distant band can pull a mark far out, and the centre too.", "Densities of states are of both spins, and are converged to about 5%, except beside narrow peaks and in dips. Those at the Fermi level are averaged over about 0.1 eV, so beside a steep edge they take in its tail.", "The rest of the states lies in shells that aren't named, such as most elements' outer s, or in no orbital, as between the atoms. Most metals' empty p shells aren't projected on, so their neighbours' counts and shares take in part of that weight.", "The d shell of La is wide enough to take in part of the neighbours' states, so its weight in the filled states and at the Fermi level can be too high.", "The f shell of La is empty in the free atom, so its count is mixed in from other states, and its weight in the filled states and at the Fermi level depends much on the projection.", "These states are calculated without spin–orbit coupling, which would split Pt 5d."], "values": {"filled_shells": {"La 5d": {"electrons_per_atom": 2.2, "centre_eV": -2.31, "lower_mark_eV": -4.4, "upper_mark_eV": -0.3}, "La 4f": {"electrons_per_atom": 0.2, "centre_eV": -2.0, "lower_mark_eV": -3.9, "upper_mark_eV": -0.3}, "Ni 3d": {"electrons_per_atom": 8.9, "centre_eV": -1.6, "lower_mark_eV": -2.3, "upper_mark_eV": -1.3}, "Pt 5d": {"electrons_per_atom": 8.9, "centre_eV": -3.65, "lower_mark_eV": -4.2, "upper_mark_eV": -2.5}}, "states_at_the_fermi_level_per_eV_per_atom": 0.78, "mean_states_per_eV_per_atom_in_ranges_from_the_fermi_level": {"−1.5 to 0 eV": 0.95, "−0.3 to 0 eV": 0.7, "0 to 0.3 eV": 0.86, "0 to 1.5 eV": 1.0}, "shares_at_the_fermi_level_percent": {"La 5d": 58, "Ni 3d": 10, "La 4f": 6, "Pt 5d": 4, "the rest": 22}, "states_at_the_fermi_level_per_eV_per_atom_of_its_element": {"La 5d": 0.91, "La 4f": 0.091, "Ni 3d": 0.3, "Pt 5d": 0.13}}, "structure": {"cell": {"a": 5.867, "b": 4.429, "c": 7.9, "beta": 109.97}, "sites": [["La", "2e", 0.2277, 0.25, 0.4358], ["La", "2e", 0.23, 0.25, 0.929], ["Ni", "2e", 0.6626, 0.25, 0.2928], ["Pt", "2e", 0.6669, 0.25, 0.7909]], "relaxed_in": "r²SCAN", "starting_structure": "a calculated one from the Alexandria database"}, "ground_state": {"method": "r²SCAN", "program": "our DFT code", "energy_above_hull_meV_per_atom": 6, "magnetic_order": "none"}, "notes_on_the_results": {"notes": ["Within 1.5 eV of the Fermi level the density of states, per eV and atom and averaged over about 0.1 eV, is highest (4.53) at the lower end of that range. Within 1.5 eV of the Fermi level it is lowest (0.15) at −1.00 eV."]}, "run_times": {"this_property": ["Our DFT code, r²SCAN single point with density of states (8 atoms, 280 k-points, 1,620-point k-mesh for the density of states): 40 s on 16 vCPUs (AMD EPYC)."]}}